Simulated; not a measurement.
{"formula": "MgV2O2(PO4)2", "space_group": "P1", "property": "refractive index and optical absorption", "method": {"name": "r²SCAN+U by independent particles, moved to HSE06's gap, without excitons, local fields, phonons or spin–orbit coupling", "program": "dft", "known_error": "We have no test on magnets, and in our tests on 54 other crystals with direct gaps over 1.2 eV, it missed the refractive index measured below the gap by 3% on average."}, "notes": ["The onsets share the error of HSE06's gap. In our tests on seven magnetic oxides of Ti or V, HSE06's gap was 0.9 to 2.2 eV wider than the measured one.", "Coordinates of k are in the reciprocal axes of the conventional cell.", "The remaining notes are on the crystal's structure and ground state.", "r²SCAN+U can choose the wrong magnetic order, or give one to a crystal that really has none.", "A U can give moments to a compound with one d electron that really has none, as it does the metal SrVO₃, and VO₂, whose ions really pair."], "caution": "Some of these results are doubtful; see the notes after them.", "values": {"refractive_index_at_long_wavelengths": 1.92, "electronic_permittivity": 3.69, "refractive_index_at_589_nm": 1.99, "refractive_index_at_589_nm_by_polarisation": {"at 25° from b": 1.85, "at 31° from a": 1.91, "at 4° from c": 2.2}, "birefringence_at_long_wavelengths": 0.285, "birefringence_at_589_nm": 0.343, "abbe_number": null, "onset_of_direct_absorption_at_1_per_μm_eV": 2.64, "onset_above_band_gap_eV": 0.14, "onset_of_direct_absorption_at_10_per_μm_eV": 4.45, "direct_absorption_at_589_nm_per_μm": 0, "efficiency_of_an_ideal_solar_cell_0.5_μm_thick_by_direct_absorption_percent": 8.9}, "structure": {"cell": {"a": 5.191, "b": 5.318, "c": 6.967, "alpha": 107.39, "beta": 107.39, "gamma": 97.47}, "sites": [["Mg", "1a", 0, 0, 0], ["V", "1a", 0.7465, 0.3701, 0.7959], ["V", "1a", 0.7431, 0.4009, 0.308], ["P", "1a", 0.08, 0.0162, 0.5346], ["P", "1a", 0.4232, 0.7467, 0.0335], ["O", "1a", 0.0549, 0.7128, 0.4342], ["O", "1a", 0.1155, 0.6382, 0.8826], ["O", "1a", 0.3809, 0.1558, 0.6813], ["O", "1a", 0.4276, 0.0519, 0.1293], ["O", "1a", 0.4903, 0.6052, 0.1947], ["O", "1a", 0.6312, 0.7173, 0.9126], ["O", "1a", 0.6759, 0.4284, 0.5303], ["O", "1a", 0.8449, 0.3234, 0.0402], ["O", "1a", 0.906, 0.0606, 0.6851], ["O", "1a", 0.985, 0.1319, 0.353]], "relaxed_in": "r²SCAN+U (U = 1 eV on V)", "starting_structure": "a calculated one from the Materials Project"}, "ground_state": {"method": "r²SCAN+U", "program": "dft", "energy_above_hull_meV_per_atom": 33, "magnetic_order": "ferromagnetic", "kind_of_order_is_decided_in_this_method": false}, "notes_on_the_results": {"notes": ["Every transition is moved up by 1.52 eV, which makes the least direct gap 2.53 eV, as in HSE06. The band gap in HSE06 is 2.50 eV, and without phonons nothing is absorbed between the two.", "The transition across r²SCAN+U's least direct gap, at the zone-boundary point k = (0, 0.5, 0), is forbidden or nearly so: its Kane energy 2|p|²/m is under 0.01 eV. No transition at that point up to 3.0 eV higher has a mean Kane energy of 1 eV.", "Some polarisation reaches 1 per μm at 2.60 eV, and at 2.84 eV all of them do, a spread of 0.24 eV. The first polarisation lies at 31° from a and the last at 30° from b, 90° apart.", "Up to 10 eV, the mean ε₂, smoothed by 0.1 eV, has peaks of 0.60 at 3.0 eV, 3.0 at 6.3 eV and 3.0 at 7.3 eV.", "The mean index rises by 0.0989 from 656 to 486 nm, for an Abbe number of 10.0, which doesn't count, since the crystal absorbs at or near those wavelengths.", "Sunlight (AM1.5G) offers 6.2 mA/cm² above the band gap of 2.50 eV, of which a film 500 nm thick on a mirror, with no reflection at its front, absorbs 4.4. With only the radiative loss of a perfect absorber with that gap, a film's efficiency would be 8.9%. That is as uncertain as the absorption near the edge.", "The shift exceeds the gap that it corrects, so the strength of the absorption near the edge is uncertain. Where that absorption is strong, the index is uncertain too, even at long wavelengths. In a magnet one shift for all transitions is crude, and those within an ion's own shell, which colour many such crystals, are missing.", "The remaining notes are on the crystal's structure and ground state.", "The crystal lies 33 meV per atom above another structure of this formula, one built by analogy with a form of NiV₂P₂O₁₀, in space group P2_1/c.", "The magnetic order is undecided, since the lowest states are too close to rank with confidence.", "The gap depends on the order: in r²SCAN+U and on the same k-points, another state, with opposed spins and no net moment, has a gap that is 0.18 eV wider."]}, "run_times": {"this_property": ["HSE06 single point with band energies (15 atoms, 45 k-points, bands at 11 k-points, spin-polarised): 53 s on 16 vCPUs (AMD EPYC).", "r²SCAN+U single point with independent-particle optics (15 atoms, 288 k-points, 72-point k-mesh for the optics, 104 bands, k·p interpolation between the k-points, spin-polarised): 60 s on 16 vCPUs (AMD EPYC).", "r²SCAN+U single point with independent-particle optics (15 atoms, 288 k-points, 1 k-point for the optics, 29 empty bands, spin-polarised): 86 s on 16 vCPUs (AMD EPYC).", "Together these used 53 vCPU-minutes."]}}